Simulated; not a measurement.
{"formula": "Hf3NiRu2", "space_group": "P4/mmm", "property": "orbital make-up of the electronic states", "method": {"name": "r²SCAN, with Löwdin's projections of the states", "program": "our DFT code", "known_error": "In our tests on 61 crystals, our DFT code and VASP agreed within 0.05 eV on a centre and 1 point on a share nine times in ten, but another choice of orbitals often changes a share by 10 to 60% of itself, and typically moves a centre by 0.1 eV, or by 0.3 for an early metal's d and 0.7 for a metal's p."}, "notes": ["Our DFT code projects the states on free atoms' orbitals, made orthogonal by Löwdin's method, and our own script averages over energy, so counts and shares are approximate.", "A shell's centre is the mean energy of the middle 80% of its filled states, over all its element's atoms, and its marks are the means around their 10% and 90% points. Its count includes its share of the bonds, so a formally empty shell has one too.", "Energies are from the Fermi level, and states are counted down to −12 eV, or −17 for Hf 5d. A shell may have gaps between its marks, so its centre is a mean and needn't be a level. Weight in a distant band can pull a mark far out, and the centre too.", "Densities of states are of both spins, and are converged to about 5%, except beside narrow peaks and in dips. Those at the Fermi level are averaged over about 0.1 eV, so beside a steep edge they take in its tail.", "The rest of the states lies in shells that aren't named, such as most elements' outer s, or in no orbital, as between the atoms. Most metals' empty p shells aren't projected on, so their neighbours' counts and shares take in part of that weight.", "These states are calculated without spin–orbit coupling, which would split Hf 5d.", "The remaining notes are on the crystal's structure and ground state.", "r²SCAN can give a metal moments that are too large, or that the real one lacks, and can choose the wrong order."], "structure": {"cell": {"a": 3.216, "c": 9.601}, "sites": [["Hf", "1a", 0, 0, 0], ["Hf", "2g", 0, 0, 0.3378], ["Ni", "1d", 0.5, 0.5, 0.5], ["Ru", "2h", 0.5, 0.5, 0.1695]], "relaxed_in": "r²SCAN", "starting_structure": "a calculated one from the Alexandria database"}, "values": {"filled_shells": {"Hf 5d": {"electrons_per_atom": 3.0, "centre_eV": -2.95, "lower_mark_eV": -4.8, "upper_mark_eV": -0.8}, "Ni 3d": {"electrons_per_atom": 8.7, "centre_eV": -2.64, "lower_mark_eV": -3.8, "upper_mark_eV": -1.4}, "Ru 4d": {"electrons_per_atom": 7.4, "centre_eV": -2.93, "lower_mark_eV": -4.5, "upper_mark_eV": -1.6}}, "states_at_the_fermi_level_per_eV_per_atom": 0.4, "mean_states_per_eV_per_atom_in_ranges_from_the_fermi_level": {"−1.5 to 0 eV": 0.45, "−0.3 to 0 eV": 0.43, "0 to 0.3 eV": 0.47, "0 to 1.5 eV": 0.79}, "shares_at_the_fermi_level_percent": {"Hf 5d": 46, "Ni 3d": 16, "Ru 4d": 16, "the rest": 22}, "states_at_the_fermi_level_per_eV_per_atom_of_its_element": {"Hf 5d": 0.37, "Ni 3d": 0.39, "Ru 4d": 0.18}}, "ground_state": {"method": "r²SCAN", "program": "our DFT code", "energy_above_hull_meV_per_atom": 59, "magnetic_order": "antiferromagnetic"}, "notes_on_the_results": {"notes": ["Within 1.5 eV of the Fermi level the density of states, per eV and atom and averaged over about 0.1 eV, is highest (1.16) at the upper end of that range. Within 1.5 eV of the Fermi level it is lowest (0.28) at −1.00 eV."]}, "run_times": {"this_property": ["Our DFT code, r²SCAN single point with density of states (12 atoms, 8×8×8 k-mesh, 15×15×15 k-mesh for the density of states, spin-polarised): 83 s on 16 vCPUs (AMD EPYC)."]}}